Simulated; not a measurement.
{"formula": "Hf2V3Ru", "space_group": "P6_3/mmc", "property": "optical response and colour of a metal", "method": {"name": "r²SCAN", "program": "dft", "known_error": "In our tests on 21 metals, its reflectance near 633 nm missed the measured one by 4 percentage points in the median, but by 19 to 28 in copper, TiN and AuAl₂, and in an earlier test by 38 in VN."}, "notes": ["The spectrum is that of independent particles, without local fields or spin–orbit coupling. The free electrons' damping isn't calculated, but taken as 0.1 eV. The transitions between bands are smeared by 0.1 eV, and their lifetimes, which would smooth peaks and dips, are left out.", "A reflectance is a flat surface's at normal incidence, and the colour is that of its mirror reflection in daylight. They and ε are means over polarisations. The film is free-standing and has that mean ε, and the sunlight is AM1.5G. The sphere is far smaller than the wavelength, and a value for a range is a mean over photon energy.", "The lowest plasmon is taken as the first energy at which ε₁ rises through zero with an ε₂ under 2, or under 5 if that zero is sharp. The strongest peak of energy loss can lie far higher. Over 8 eV ε₁ often grazes zero, so the plasmon can be many eV wide, and another zero could have counted. Its energy hasn't been tested against measurement."], "values": {"unscreened_plasma_energy_of_free_electrons_eV": 2.73, "least_unscreened_plasma_energy_over_polarisations_eV": 2.15, "polarisation_of_plasmon_and_onset": "across c", "lowest_plasmon_eV": 9.64, "interband_onset_eV": null, "reflectance_percent": {"450 nm": 57, "550 nm": 59, "633 nm": 63, "650 nm": 64}, "permittivity_at_633_nm": {"ε1": -6.0, "ε2": 27}, "interband_ε2": {"0.5 eV": 68, "0.75 eV": 56, "1 eV": 62, "1.25 eV": 52, "1.5 eV": 47, "2 eV": 26, "3 eV": 19, "5 eV": 9.0}, "plasmonic_quality_−ε1/ε2_at_633_nm": 0.22, "colour_CIELAB": {"L*": 81, "a*": 2, "b*": 3, "C*": 3}, "sunlight_absorbed_by_an_opaque_piece_percent": 37, "daylight_through_a_10_nm_film_percent": 17, "width_of_hyperbolic_range_eV": 0.0, "absorption_of_a_small_sphere_in_water_um2_per_um3": {"400 to 700 nm": 12, "700 to 1350 nm": 2.9}, "mean_interband_ε2_from_800_to_2500_nm": 57}, "structure": {"cell": {"a": 5.224, "c": 8.179}, "sites": [["Hf", "4f", "1/3", "2/3", 0.0605], ["V", "6h", 0.8302, 0.6604, 0.25], ["Ru", "2a", 0, 0, 0]], "relaxed_in": "r²SCAN", "starting_structure": "a calculated one from the Materials Project"}, "ground_state": {"method": "r²SCAN", "program": "dft", "energy_above_hull_meV_per_atom": 9, "magnetic_order": "none"}, "notes_on_the_results": {"notes": ["The free electrons' plasma energy is 2.73 eV (3.0 across c and 2.2 along c). The plasmon is given for light polarised across c, where the crystal conducts best. That polarisation's ε₁ first rises through zero at 0.35 eV, but with an ε₂ of 101 that is too damped to count as a plasmon. The lowest zero that is sharp, or has little loss, is the plasmon at 9.64 eV.", "For light polarised across c, the ε₂ of the transitions between bands is already over 1 at 0.3 eV, the lowest energy that is looked at, so no onset is given. A clear window, in which it stays under 1 just above the plasmon, is looked for only where the plasmon lies under 5 eV.", "At 633 nm, depending on the polarisation, it reflects 62% across c and 64% along c, a contrast of 2 points.", "The absorption of a small sphere of it in water has no strong, clear peak between 0.5 and 5 eV, but rises to 57 μm² per μm³ by 5 eV. The sphere's plasmon needs ε₁ near −3.5 and a small ε₂.", "From 1.40 eV to 1.62 eV, ε₁ is negative for one polarisation and positive for another, and that is the widest of several such stretches. But to count as hyperbolic it has to be larger in size than ε₂ in both, and no such range is 0.05 eV wide. Within that stretch it comes nearest at 1.46 eV, where ε is 4.9 + 40i across c and −8.7 + 66i along c.", "The remaining notes are on the crystal's structure and ground state.", "The crystal lies 9 meV per atom above another structure of this formula, one from Alexandria in space group R-3m."]}, "run_times": {"this_property": ["r²SCAN single point with independent-particle optics (12 atoms, 486 k-points, 228 bands, k·p interpolation between the k-points): 3.0 min on 4 vCPUs (Intel Xeon)."]}}